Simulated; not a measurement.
{"formula": "FrV(PO4)2", "space_group": "C2/m", "property": "Bader charges", "method": {"name": "r²SCAN+U (U = 1 eV on V), with Bader's analysis of the density", "program": "our DFT code", "known_error": "In our tests on over 100 crystals, our DFT code's and VASP's mean charges of an element differed by 0.01 e in the median, and by about 0.3 e at most, in perchlorates, where our DFT code's match a calculation with all the electrons."}, "notes": ["Sites are numbered by element in the order of the structure's list, and are given only where an element's atoms differ by 0.05 e or more.", "A Bader charge is not an oxidation state: in a salt it's usually smaller, and in an alloy it also counts how the atoms share the space.", "Our own script averages the atoms' charges, and gives any maximum of the density on a bond between two like atoms of a non-metal or metalloid to those atoms.", "The values leave out spin–orbit coupling.", "The remaining notes are on the crystal's structure and ground state.", "Nearly all the compounds of Fr from which the hull is built are copies of like elements' compounds, so a missing competing phase is likelier than usual.", "In our tests on oxides, the gap in r²SCAN with a U missed measured ones by 0.5 eV on average, and was about as often too wide as too narrow."], "structure": {"cell": {"a": 8.251, "b": 5.124, "c": 9.027, "beta": 95.02}, "sites": [["Fr", "2a", 0, 0, 0], ["V", "2c", 0, 0, 0.5], ["P", "4i", 0.3665, 0, 0.6761], ["O", "4i", 0.2176, 0, 0.557], ["O", "4i", 0.3212, 0, 0.8314], ["O", "8j", 0.0298, 0.2573, 0.3572]], "relaxed_in": "r²SCAN+U (U = 1 eV on V)", "starting_structure": "a guess, made by putting other elements into another crystal's structure, with its cell estimated from like compounds, by learned potentials and a fit to DFT's volumes"}, "values": {"mean_charges_e": {"Fr": 0.94, "V": 2.5, "P": 3.88, "O": -1.4}, "charges_of_unlike_sites_e": {"O1": -1.33, "O2": -1.52, "O3": -1.38}, "mean_basin_volumes_Å3": {"Fr": 41.1, "V": 6.1, "P": 2.9, "O": 15.9}}, "ground_state": {"method": "r²SCAN+U", "program": "our DFT code", "energy_above_hull_meV_per_atom": 21, "magnetic_order": "none"}, "notes_on_the_results": {"notes": ["The basins leave out 5% of the cell, where the density is under 0.001 electrons per bohr³."]}, "run_times": {"this_property": ["Our DFT code, r²SCAN+U single point with Bader charges (12 atoms, 200 k-points): 90 s on 4 vCPUs (Intel Xeon)."]}}